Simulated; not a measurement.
{"title": "Infrared bands before and after a step. SiH₃CH₃(g) → SiH₂CH₃* + H*, at two bonded surface atoms (bare Ge and bare Ge) on otherwise H-covered Ge(110)", "sort": "dissociative adsorption", "process": "epitaxy on Ge from the vapour, or its doping, pretreatment or contamination", "equation": "SiH₃CH₃(g) → SiH₂CH₃* + H*", "surface": "H-covered Ge(110): unreconstructed. Each dangling bond bears H, except at the reacting site. The site is two bonded surface atoms (Ge and Ge), which are bare. What it costs to uncover a site isn't counted. In the equation, * marks a group on the surface.", "molecules": ["methylsilane"], "series": [{"series": "dissociative adsorption, as the crystal changes (reaction: SiH₃CH₃(g) → SiH₂CH₃* + H*; face: (110); cover of the other sites: H; site: two bonded surface atoms)", "what_changes": "the crystal", "here": "Ge, at two bonded surface atoms (bare Ge and bare Ge)"}, {"series": "dissociative adsorption, as the reaction changes (crystal: Ge; face: (110); cover of the other sites: H; at two bonded surface atoms (bare Ge and bare Ge))", "what_changes": "the reaction", "here": "SiH₃CH₃(g) → SiH₂CH₃* + H*"}, {"series": "dissociative adsorption, as the face changes (reaction: SiH₃CH₃(g) → SiH₂CH₃* + H*; crystal: Ge; cover of the other sites: H)", "what_changes": "the face", "here": "(110), at two bonded surface atoms (bare Ge and bare Ge)"}], "method": {"structures": "The slab has 5 atomic layers, and was built at the bulk's r²SCAN+rVV10 lattice constants. Its lowest layer is held, as is the underside's ending of H. The top's reconstruction and cover were chosen, and weren't tested against others. A learned potential (or in a few steps a rule) proposed the step's product, and r²SCAN+rVV10 in our DFT code relaxed it and the surface before the step. Lower forms may exist. The periodic cell is 12.00 by 11.31 Å at 90°, with about 10 Å of vacuum along z. For this record each method relaxed all but the 24 held atoms again, in that same cell, by our quasi-Newton optimiser on VASP's forces, to 0.015 eV/Å unless a doubt says otherwise.", "dft": "Plane-wave PAW DFT in VASP 6.6.1, with a cutoff of 520 eV, a 2×2 mesh of k-points shifted from Γ by 0.5 and 0.5 of a step, Gaussian smearing of 0.02 eV, a dipole correction, and no spin unless a note says so. The slab's Ge has no semicore shells, but for some or all of the atoms that move. A value is r²SCAN+rVV10's unless it names another method.", "vibrations": "Each method's force constants are from central differences of its forces, at ±0.03 Å, or ±0.015 Å for an H on C, N, O, F or another H. Only the atoms whose positions are listed move: the added and the reacting groups, some other groups whose bond to H the step stretches, shortens or turns, and some of the atoms that hold them. The others are held in place, and atoms that a translation of the slab relates share their constants.", "bands": "A band gathers nearby modes with one assignment, and gives their summed intensity and their mean wavenumber, weighted by the intensities of r²SCAN+rVV10's modes. Another method's modes, and those with every moving H replaced by D, are matched by overlap, and left out where that is poor. Modes under 300 cm⁻¹ aren't given, nor the slab's own, nor most that are dark because like groups move out of phase. A band's coupling is the kinetic energy that the held neighbours would have as free masses, as a share of its own. It's stated from 4%, where the band is less sure, and the band is left out from 8%, or from 30% for a ligand's own motion. Some that are given still lie among the slab's own phonons, and would mix with them.", "assignments": "Our code makes the assignments, by each bond's share of the potential energy and the bends' kinetic energies. Shares are rough for bends, and for bonds in a ring or a bridge, so a name with a share under half is unsure too. “On” lists a group's bonded neighbours, and a dash says nothing of a bond's order. Symmetric and antisymmetric compare a bridge's bonds to like atoms, and otherwise the like bonds of the atom that is named first. A force constant is the Cartesian one between the bond's two atoms, along the bond, and not a valence one.", "intensities": "An intensity is the usual double-harmonic one, per mole of cells, for only the named directions of the field. The normal one is from the slope of the whole cell's dipole, so it includes the slab's screening, and is that for a field in the vacuum. That slope is found from the forces in fields of ±0.1 V/Å. No in-plane one is given for a structure with spin, a gap under 0.5 eV or Born charges that failed our checks, where a band that looks weak may be strong for a field along the surface.", "anharmonicity": "“With anharmonicity” is an estimate for stretches of H, which takes each bond as a Morse oscillator whose exponent is from DFT's forces at ±0.06 Å, with one exponent for all of a carbon's H. It's rough for hydrogen-bonded groups."}, "known_errors": ["Against 31 measured bands of groups on semiconductors, r²SCAN+rVV10's wavenumbers (with anharmonicity for stretches of H, and otherwise harmonic) are a median 0.6% off, or 12 cm⁻¹, with 12 too high. 30 are within 6%, and the worst is 7% off. Of 23 differences of 20 cm⁻¹ or more between like bands, 23 have the right sign, and their median error is 30%. That passed our marks, which were a median of 2.5%, nine in ten within 6%, four signs in five, and differences to 50%.", "Intensities weren't checked on surfaces. In 21 measured bands of 8 small gases, r²SCAN+rVV10's are a median 18% off, and lie between 0.7 and 1.6 times the measured ones, which are themselves unsure by 10 to 20%.", "On 10 structures, letting one more shell of atoms move moved the bands above 1200 cm⁻¹ by a median of under 0.1% (at most 0.9%), and moved or split the lower ones by a median 0.7% (at most 7.4%). The former's intensities of over 10 km/mol changed by a median of under 1% (at most 87%).", "On 10 structures, a cutoff of 800 eV with finer grids (or on a metal a finer k-mesh and semicore shells) moved the bands above 1200 cm⁻¹ by a median 0.4% (at most 0.9%), and moved or split the lower ones by a median 0.2% (at most 2.1%). The former's intensities of over 10 km/mol changed by a median 3% (at most 25%).", "Wavenumbers are unscaled, and are for this one structure at rest, with its periodic images moving in phase. Overtones, Fermi resonances, line widths, temperature, other conformers and sites, and coupling to groups that are held are all left out."], "before_the_step": {"moving_atoms": "GeH", "modes_given": "3 of 6", "bands": [{"assignment": "Ge–H stretch of GeH on three Ge", "at": "Ge5", "modes": 1, "harmonic_per_cm": {"r²SCAN+rVV10": 2020, "rev-vdW-DF2": 1924, "PBEsol": 1958}, "with_anharmonicity_per_cm": 1939, "harmonic_with_D_per_cm": 1438, "bond_Å": {"r²SCAN+rVV10": 1.55, "rev-vdW-DF2": 1.566, "PBEsol": 1.558}, "force_constant_eV_per_Å2": 14.3}, {"assignment": "bend of GeH on three Ge", "at": "Ge5", "modes": 2, "harmonic_per_cm": {"r²SCAN+rVV10": 579, "rev-vdW-DF2": 547, "PBEsol": 546}, "range_per_cm": [566, 580], "harmonic_with_D_per_cm": 413, "normal_intensity_km_per_mol": {"r²SCAN+rVV10": 1.5, "rev-vdW-DF2": 1.6, "PBEsol": 1.2}}], "agreement": "rev-vdW-DF2's wavenumbers lie a mean 5.1% below r²SCAN+rVV10's. PBEsol's wavenumbers lie a mean 4.4% below r²SCAN+rVV10's.", "positions_Å": "Ge5 5.95 4.33 13.97; H76 6.07 3.37 15.19"}, "after_the_step": {"moving_atoms": "Ge₃SiCH₇", "modes_given": "22 of 36", "bands": [{"assignment": "antisymmetric C–H stretch of CH₃ on Si", "at": "C84", "modes": 2, "harmonic_per_cm": {"r²SCAN+rVV10": 3102, "rev-vdW-DF2": 3018, "PBEsol": 3043}, "range_per_cm": [3101, 3105], "with_anharmonicity_per_cm": 2974, "harmonic_with_D_per_cm": 2295, "normal_intensity_km_per_mol": {"r²SCAN+rVV10": 2.4, "rev-vdW-DF2": 2.1, "PBEsol": 0.7}, "bond_Å": {"r²SCAN+rVV10": 1.093, "rev-vdW-DF2": 1.102, "PBEsol": 1.103}, "force_constant_eV_per_Å2": 30.3}, {"assignment": "symmetric C–H stretch of CH₃ on Si", "at": "C84", "modes": 1, "harmonic_per_cm": {"r²SCAN+rVV10": 3017, "rev-vdW-DF2": 2939, "PBEsol": 2954}, "with_anharmonicity_per_cm": 2889, "harmonic_with_D_per_cm": 2165, "normal_intensity_km_per_mol": {"r²SCAN+rVV10": 1.9, "rev-vdW-DF2": 1.8, "PBEsol": 1.0}, "bond_Å": {"r²SCAN+rVV10": 1.093, "rev-vdW-DF2": 1.102, "PBEsol": 1.103}, "force_constant_eV_per_Å2": 30.3}, {"assignment": "Si–H stretch of SiH₂ on C and Ge", "at": "Si83", "modes": 2, "harmonic_per_cm": {"r²SCAN+rVV10": 2190, "rev-vdW-DF2": 2122, "PBEsol": 2117}, "range_per_cm": [2189, 2216], "with_anharmonicity_per_cm": 2113, "harmonic_with_D_per_cm": 1572, "normal_intensity_km_per_mol": {"r²SCAN+rVV10": 3.9, "rev-vdW-DF2": 3.7, "PBEsol": 2.8}, "bond_Å": {"r²SCAN+rVV10": 1.486, "rev-vdW-DF2": 1.497, "PBEsol": 1.501}, "force_constant_eV_per_Å2": 16.4}, {"assignment": "Ge–H stretch of GeH on three Ge", "at": "Ge4 Ge5", "modes": 2, "harmonic_per_cm": {"r²SCAN+rVV10": 2037, "rev-vdW-DF2": 1945, "PBEsol": 1975}, "range_per_cm": [2031, 2040], "with_anharmonicity_per_cm": 1955, "harmonic_with_D_per_cm": 1450, "bond_Å": {"r²SCAN+rVV10": 1.546, "rev-vdW-DF2": 1.561, "PBEsol": 1.554}, "force_constant_eV_per_Å2": 14.6}, {"assignment": "antisymmetric deformation of CH₃ on Si", "at": "C84", "modes": 2, "harmonic_per_cm": {"r²SCAN+rVV10": 1439, "rev-vdW-DF2": 1401, "PBEsol": 1375}, "harmonic_with_D_per_cm": 1039, "normal_intensity_km_per_mol": {"r²SCAN+rVV10": 1.1, "rev-vdW-DF2": 1.1, "PBEsol": 1.4}}, {"assignment": "umbrella of CH₃ on Si", "at": "C84", "modes": 1, "harmonic_per_cm": {"r²SCAN+rVV10": 1263, "rev-vdW-DF2": 1234, "PBEsol": 1204}, "harmonic_with_D_per_cm": 991, "normal_intensity_km_per_mol": {"r²SCAN+rVV10": 3.5, "rev-vdW-DF2": 2.5, "PBEsol": 4.2}}, {"assignment": "scissor of SiH₂ on C and Ge", "at": "Si83", "modes": 1, "harmonic_per_cm": {"r²SCAN+rVV10": 935, "rev-vdW-DF2": 900, "PBEsol": 876}, "harmonic_with_D_per_cm": 686, "normal_intensity_km_per_mol": {"r²SCAN+rVV10": 0.6, "rev-vdW-DF2": 1.0, "PBEsol": 2.7}}, {"assignment": "rock of CH₃ on Si", "at": "C84", "share_percent": 61, "mixed_with": "wag of SiH₂ on C and Ge (20%)", "modes": 2, "harmonic_per_cm": {"r²SCAN+rVV10": 861, "rev-vdW-DF2": 834, "PBEsol": 815}, "range_per_cm": [861, 884], "harmonic_with_D_per_cm": 670, "normal_intensity_km_per_mol": {"r²SCAN+rVV10": 100, "rev-vdW-DF2": 94, "PBEsol": 86}}, {"assignment": "Si–C stretch of CH₃ on Si", "at": "C84", "share_percent": 75, "mixed_with": "wag of SiH₂ on C and Ge (19%)", "modes": 1, "harmonic_per_cm": {"r²SCAN+rVV10": 706, "rev-vdW-DF2": 684, "PBEsol": 690}, "harmonic_with_D_per_cm": 631, "normal_intensity_km_per_mol": {"r²SCAN+rVV10": 24, "rev-vdW-DF2": 23, "PBEsol": 16}, "bond_Å": {"r²SCAN+rVV10": 1.871, "rev-vdW-DF2": 1.883, "PBEsol": 1.877}, "force_constant_eV_per_Å2": 14.3}, {"assignment": "wag of SiH₂ on C and Ge", "at": "Si83", "share_percent": 40, "mixed_with": "rock of CH₃ on Si (36%); Si–C stretch of CH₃ on Si (23%)", "modes": 1, "harmonic_per_cm": {"r²SCAN+rVV10": 669, "rev-vdW-DF2": 648, "PBEsol": 634}, "harmonic_with_D_per_cm": 492}, {"assignment": "twist of SiH₂ on C and Ge", "at": "Si83", "share_percent": 71, "mixed_with": "rock of CH₃ on Si (25%)", "modes": 1, "harmonic_per_cm": {"r²SCAN+rVV10": 599, "rev-vdW-DF2": 579, "PBEsol": 569}, "harmonic_with_D_per_cm": 429, "normal_intensity_km_per_mol": {"r²SCAN+rVV10": 0.4, "rev-vdW-DF2": 0.4, "PBEsol": 0.3}}, {"assignment": "bend of GeH on three Ge", "at": "Ge4 Ge5", "modes": 4, "harmonic_per_cm": {"r²SCAN+rVV10": 581, "rev-vdW-DF2": 552, "PBEsol": 546}, "range_per_cm": [569, 585], "harmonic_with_D_per_cm": 416}, {"assignment": "rock of SiH₂ on C and Ge", "at": "Si83", "mixed_with": "rock of CH₃ on Si (15%)", "modes": 1, "harmonic_per_cm": {"r²SCAN+rVV10": 454, "rev-vdW-DF2": 433, "PBEsol": 418}, "harmonic_with_D_per_cm": 337, "normal_intensity_km_per_mol": {"r²SCAN+rVV10": 0.2, "rev-vdW-DF2": 0.2, "PBEsol": 0.2}}, {"assignment": "Ge–Si stretch of SiH₂ on C and Ge", "at": "Si83", "modes": 1, "harmonic_per_cm": {"r²SCAN+rVV10": 338, "rev-vdW-DF2": 324, "PBEsol": 329}, "harmonic_with_D_per_cm": 324, "normal_intensity_km_per_mol": {"r²SCAN+rVV10": 0.0, "rev-vdW-DF2": 0.0, "PBEsol": 0.0}, "bond_Å": {"r²SCAN+rVV10": 2.393, "rev-vdW-DF2": 2.412, "PBEsol": 2.397}, "force_constant_eV_per_Å2": 8.0}], "agreement": "rev-vdW-DF2's wavenumbers lie a mean 3.4% below r²SCAN+rVV10's, and it agrees on the order of 14 of 14 pairs of bands 20 to 200 cm⁻¹ apart. PBEsol's wavenumbers lie a mean 4.3% below r²SCAN+rVV10's, and it agrees on the order of 14 of 14 pairs of bands 20 to 200 cm⁻¹ apart.", "positions_Å": "Ge4 2.01 4.25 13.94; Ge5 5.97 4.26 13.95; Ge8 3.98 5.67 14.02; H76 5.99 3.35 15.20; Si83 3.83 6.67 16.19; C84 4.83 5.63 17.38; H85 5.89 5.66 17.13; H86 4.70 5.99 18.40; H87 4.51 4.58 17.35; H88 2.00 3.35 15.20; H89 2.39 6.64 16.56; H90 4.28 8.08 16.22"}, "difference_spectrum": {"about": "r²SCAN+rVV10's harmonic spectrum of the moving groups alone, after the step less before, for a field along the normal, with Gaussian lines 20 cm⁻¹ wide at half height. These are its largest peaks above 1000 cm⁻¹ that come from the bands given, each as the km/mol of one line of the same height. A band that only shifts makes a loss beside a gain, though one of the two can be too low or too weak to be listed. Gases aren't included. Nor are any groups that were held, whose intensities can change by as much or more, as an adsorbate screens or turns them.", "peaks": [{"per_cm": 3101, "gain": 2.4, "mostly": "antisymmetric C–H stretch of CH₃ on Si"}, {"per_cm": 3017, "gain": 1.9, "mostly": "symmetric C–H stretch of CH₃ on Si"}, {"per_cm": 2189, "gain": 3.9, "mostly": "Si–H stretch of SiH₂ on C and Ge"}, {"per_cm": 2039, "mostly": "Ge–H stretch of GeH on three Ge"}, {"per_cm": 2017, "mostly": "Ge–H stretch of GeH on three Ge"}, {"per_cm": 1439, "gain": 1.1, "mostly": "antisymmetric deformation of CH₃ on Si"}, {"per_cm": 1263, "gain": 3.5, "mostly": "umbrella of CH₃ on Si"}], "held_groups": "By PBEsol's forces in fields of ±0.1 V/Å, and with each bond as a local mode, the held bonds' stretches' summed normal intensity goes from 133 to 115 km/mol for 9 Ge–H."}, "run_times": ["r²SCAN+rVV10 relaxation in VASP, after a rough warm-up in PBEsol, 2 runs (82 to 90 atoms): 1,030 to 1,040 s each on 32 vCPUs (Intel Xeon).", "r²SCAN+rVV10 force constants and dipole derivatives by finite differences in VASP, after a rough warm-up in PBEsol, 4 runs (82 to 90 atoms): 3,206 to 10,247 s each on 32 vCPUs (AMD EPYC).", "r²SCAN+rVV10 forces in two fields along the normal in VASP, after a rough warm-up in PBEsol, 2 runs (82 to 90 atoms): 711 to 1,212 s each on 32 vCPUs (AMD EPYC).", "rev-vdW-DF2 relaxation in VASP, after a rough warm-up in PBEsol, 2 runs (82 to 90 atoms): 1,149 to 1,191 s each on 16 vCPUs (AMD EPYC).", "rev-vdW-DF2 force constants and dipole derivatives by finite differences in VASP, after a rough warm-up in PBEsol, 3 runs (82 to 90 atoms): 1,995 to 15,063 s each on 16 vCPUs (AMD EPYC).", "rev-vdW-DF2 forces in two fields along the normal in VASP, after a rough warm-up in PBEsol, 2 runs (82 to 90 atoms): 605 to 742 s each on 16 vCPUs (AMD EPYC).", "PBEsol relaxation in VASP, after a rough warm-up in PBEsol, 2 runs (82 to 90 atoms): 430 to 722 s each on 16 vCPUs (AMD EPYC).", "PBEsol force constants and dipole derivatives by finite differences in VASP, after a rough warm-up in PBEsol, 3 runs (82 to 90 atoms): 2,015 to 6,909 s each on 16 vCPUs (AMD EPYC).", "PBEsol Born charges by perturbation theory in VASP, after a rough warm-up in PBEsol, 2 runs (82 to 90 atoms): 2,101 to 8,399 s each on 16 vCPUs (AMD EPYC, Intel Xeon).", "PBEsol forces in two fields along the normal in VASP, after a rough warm-up in PBEsol, 2 runs (82 to 90 atoms): 370 to 527 s each on 16 vCPUs (AMD EPYC)."]}